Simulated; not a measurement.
{"subject": "Segregation of Pd to the coincidence interface of Cu(111) with C-terminated 3C-SiC(-1-1-1)", "series": ["Guests at the coincidence interface of Cu(111) with C-terminated 3C-SiC(-1-1-1), in which the guest changes", "Pd at the interfaces of Cu (fcc), in which the other material or the faces that meet changes"], "method": "Plane-wave PAW r²SCAN, at a cutoff of 450 eV, with no spin–orbit coupling, zero-point energy or entropy. The periodic cell has 163 sites and one guest for every 0.72 nm² of the interface, 9.1 Å from its images. Its size is fixed, and its second interface, whose atoms are held, is 14.4 Å away across the Cu. The learned potential PET-MAD proposed forms at the interface from 25 starts. r²SCAN relaxed 6 of those forms, mostly the likeliest to be lowest. The perfect crystal, in a cell of 108 sites, was searched likewise. The starts had the guest both on sites and in holes, and an atom that it replaces goes to the perfect crystal. A guest beside a vacancy wasn't tried, and a large one may lie lower there. Nor was it tried on the sites of the SiC or inside that, where it may lie lower. Relaxations ran to 0.015 eV/Å, looser than the program's default, on 6 k-points with a Gaussian smearing of 0.25 eV. Each energy is a single point on 34 k-points, at a smearing of 0.15 eV, with a search for lower electronic states, extrapolated to no smearing. In those the program solves a few k-points and interpolates to the rest, which isn't its default, and the search's trials take a coarser mesh. The other cells' meshes are about as dense. The other methods are such single points on r²SCAN's lowest structures, scaled to their own volume of Cu: PBEsol (390 eV, lengths × 0.9964) and RPBE (390 eV, lengths × 1.0269). Neighbours are an element's atoms up to 1.25 times as far as its nearest. A segregation energy is a form's energy less that of the guest's lowest form in the perfect crystal, so a negative one means that the interface binds it. Whether the guest would dissolve or precipitate isn't tested.", "known_errors": "In our tests on 6 cases at interfaces, twice the area moved the lowest segregation energy by 0.04 eV on average (8% of the mean size, and at most 0.11 eV), and the change in the work of separation by 0.07 eV on average (8% of the mean size, and at most 0.18 eV). Harder searches on other potentials found a form over 0.05 eV lower, in the bulk or at the interface, in none of 20 random cases, and on the faces in 4 of 20. None of those tests had a compound wire or SiO2. ", "lab_check": "Too few measurements could be compared to pass or fail our segregation energies at interfaces. Against the only one, a loosely measured enthalpy at Al's interface with Al₂O₃, r²SCAN bound the guest too weakly, by 57% of the measured size.", "clean_interface": {"method": "r²SCAN", "surface_cells_of_wire_and_partner": [13, 9], "angle_between_their_shortest_lattice_vectors_deg": 13.9, "wire_strain_percent": 0, "partner_principal_strains_percent": [-1.4, -1.4], "wire_thickness_A": 14.4, "partner_thickness_A": 10.3, "wire_atoms_in_a_full_layer": 13, "wire_atoms_added_at_the_interface": 0, "wires_outer_layers": [{"atoms": 13, "spacing_from_the_partners_first_layer_A": 1.86}], "pairs_across_the_interface": {"Cu-C": {"shortest_A": 1.98, "within_2.5_A": {"pairs_per_nm2": 26.4, "mean_A": 2.25}}, "Cu-Si": {"shortest_A": 2.51, "within_2.92_A": {"pairs_per_nm2": 16.7, "mean_A": 2.69}}}, "work_of_separation_J_m2": 3.07, "work_of_parting_one_layer_within_the_wire_J_m2": 3.39, "found_by": "learned potentials' searches over translations and the number of the wire's atoms, with the lowest forms relaxed in r²SCAN. The orientation and termination were chosen, and the interface was kept sharp."}, "in_the_perfect_crystal": [{"form": "in place of Cu", "r²SCAN": {"site_without_the_guest": {"neighbours": "12 Cu at a mean 2.53 Å", "Voronoi_volume_A3": 11.4}, "guest_to_neighbours_A": {"Cu": [2.57, 2.57, 2.57, 2.57, 2.57, 2.57, 2.57, 2.57, 2.57, 2.57, 2.57, 2.57]}, "guest_Voronoi_volume_A3": 12.0, "largest_move_of_the_host_A": 0.04, "guest_Bader_charge_e": -0.41, "guest_Hirshfeld_moment_muB": 0.0}, "PBEsol": {"guest_Hirshfeld_moment_muB": 0.0}, "RPBE": {"guest_Hirshfeld_moment_muB": 0.0}}], "at_the_interface": [{"form": "in place of Cu, 3.0 Å from the plane", "such_places_per_nm2": 4.17, "r²SCAN": {"site_without_the_guest": {"neighbours": "12 Cu at a mean 2.52 Å", "Voronoi_volume_A3": 11.4}, "guest_to_neighbours_A": {"Cu": [2.53, 2.55, 2.56, 2.56, 2.56, 2.56, 2.56, 2.57, 2.58, 2.58, 2.58, 2.59]}, "guest_Voronoi_volume_A3": 11.9, "largest_move_of_the_host_A": 0.08, "guest_Bader_charge_e": -0.44, "guest_Hirshfeld_moment_muB": 0.0, "segregation_energy_eV": 0.01}, "PBEsol": {"guest_Hirshfeld_moment_muB": 0.0}, "RPBE": {"guest_Hirshfeld_moment_muB": 0.0}}, {"form": "in place of Cu, 3.0 Å from the plane", "such_places_per_nm2": 1.39, "r²SCAN": {"site_without_the_guest": {"neighbours": "12 Cu at a mean 2.53 Å", "Voronoi_volume_A3": 11.4}, "guest_to_neighbours_A": {"Cu": [2.56, 2.56, 2.56, 2.57, 2.57, 2.57, 2.58, 2.58, 2.58, 2.58, 2.58, 2.58]}, "guest_Voronoi_volume_A3": 12.1, "largest_move_of_the_host_A": 0.07, "guest_Bader_charge_e": -0.41, "guest_Hirshfeld_moment_muB": 0.0, "segregation_energy_eV": 0.03}}, {"form": "in place of Cu, 3.0 Å from the plane", "such_places_per_nm2": 4.17, "r²SCAN": {"site_without_the_guest": {"neighbours": "12 Cu at a mean 2.54 Å", "Voronoi_volume_A3": 11.5}, "guest_to_neighbours_A": {"Cu": [2.55, 2.56, 2.56, 2.56, 2.56, 2.57, 2.58, 2.58, 2.58, 2.6, 2.61, 2.63]}, "guest_Voronoi_volume_A3": 12.1, "largest_move_of_the_host_A": 0.06, "guest_Bader_charge_e": -0.41, "guest_Hirshfeld_moment_muB": 0.0, "segregation_energy_eV": 0.04}}, {"form": "in place of Cu, 3.0 Å from the plane (the roomiest site)", "such_places_per_nm2": 4.17, "r²SCAN": {"site_without_the_guest": {"neighbours": "12 Cu at a mean 2.53 Å", "Voronoi_volume_A3": 11.5}, "guest_to_neighbours_A": {"Cu": [2.53, 2.54, 2.56, 2.56, 2.57, 2.57, 2.58, 2.59, 2.59, 2.59, 2.62, 2.62]}, "guest_Voronoi_volume_A3": 12.1, "largest_move_of_the_host_A": 0.07, "guest_Bader_charge_e": -0.41, "guest_Hirshfeld_moment_muB": 0.0, "segregation_energy_eV": 0.04}}, {"form": "in place of Cu, 3.0 Å from the plane", "such_places_per_nm2": 4.17, "r²SCAN": {"site_without_the_guest": {"neighbours": "12 Cu at a mean 2.53 Å", "Voronoi_volume_A3": 11.4}, "guest_to_neighbours_A": {"Cu": [2.52, 2.56, 2.56, 2.56, 2.57, 2.57, 2.57, 2.57, 2.57, 2.59, 2.59, 2.6]}, "guest_Voronoi_volume_A3": 12.0, "largest_move_of_the_host_A": 0.06, "guest_Bader_charge_e": -0.42, "guest_Hirshfeld_moment_muB": 0.0, "segregation_energy_eV": 0.05}}, {"form": "in place of Cu, 1.0 Å from the plane (the tightest site)", "such_places_per_nm2": 1.39, "r²SCAN": {"site_without_the_guest": {"neighbours": "1 C at a mean 1.98 Å and 9 Cu at a mean 2.53 Å", "Voronoi_volume_A3": 11.2}, "guest_to_neighbours_A": {"C": [2.08], "Cu": [2.53, 2.53, 2.53, 2.57, 2.57, 2.57, 2.58, 2.58, 2.58]}, "guest_Voronoi_volume_A3": 11.8, "largest_move_of_the_host_A": 0.08, "guest_Bader_charge_e": -0.25, "guest_Hirshfeld_moment_muB": 0.0, "segregation_energy_eV": 0.18}}], "lowest_form": {"segregation_energy_eV": {"r²SCAN": 0.01, "PBEsol": 0.01, "RPBE": -0.04}, "agreement": "In r²SCAN, PBEsol and RPBE the value is within 0.05 eV of zero."}, "cohesion": {"method": "The cell is parted between its two materials by 13 Å of vacuum, with a dipole correction, and relaxed. The change in the work of separation is the guest's energy on the faces less that in its lowest form at the interface (Rice and Wang's measure), so a positive one strengthens it and a negative one embrittles it. This is ideal brittle parting, with no plasticity, and it matters only as far as the guest gathers there. r²SCAN relaxed 4 of the potential's forms on the faces. The two materials stay joined at the cell's second interface.", "lab_check": "This sort missed its lab check, of the sign of a guest's effect on adhesion. With the guest in the lowest form that counted on either face, r²SCAN (in some cases r²SCAN+rVV10) had the right sign in 12 of 13 cases where it lowers a measured adhesion, and in 6 of 11 where it raises one (3 of 11 before we found values on oxides' faces unsound, and stopped counting them). With the guest kept on the wire's face those were 9 of 13 and 9 of 11. Most of the measurements are loose, and a bare face can be far more reactive than a real one.", "doubts": ["Some of these results are doubtful; see the notes after them."], "with_the_guest_on_the_face_of_the_wire": {"form": "in place of Cu, in the outermost plane of the face of Cu", "r²SCAN": {"site_without_the_guest": {"neighbours": "9 Cu at a mean 2.52 Å"}, "guest_to_neighbours_A": {"Cu": [2.57, 2.57, 2.57, 2.57, 2.57, 2.57, 2.6, 2.6, 2.6]}, "largest_move_of_the_host_A": 0.07, "guest_Bader_charge_e": -0.39, "guest_Hirshfeld_moment_muB": 0.0, "change_in_work_function_eV": 0.0, "segregation_energy_eV": -0.19}, "PBEsol": {"guest_Hirshfeld_moment_muB": 0.0}, "RPBE": {"guest_Hirshfeld_moment_muB": 0.0}, "change_in_work_of_separation_eV_per_guest": {"r²SCAN": -0.2, "PBEsol": -0.16, "RPBE": -0.09}, "at_this_coverage": {"r²SCAN": {"J_m2": -0.04, "percent_of_the_clean_work": -1.5}}, "agreement": "The methods agree on the sign. In r²SCAN, PBEsol and RPBE it lowers the work of separation of the interface. They span 0.11 eV, or 55% of the largest."}, "with_the_guest_on_the_face_of_the_other_material": {"form": "added, 1.7 Å beyond the outermost plane of the face of SiC", "r²SCAN": {"guest_to_neighbours_A": {"C": [2.12, 2.12], "Si": [2.51, 3.13, 3.13]}, "largest_move_of_the_host_A": 0.18, "guest_Bader_charge_e": 0.29, "guest_Hirshfeld_moment_muB": 0.13, "change_in_work_function_eV": -0.83, "segregation_energy_eV": 0.9}, "PBEsol": {"guest_Hirshfeld_moment_muB": 0.13}, "RPBE": {"guest_Hirshfeld_moment_muB": 0.12}, "change_in_work_of_separation_eV_per_guest": {"r²SCAN": 0.89, "PBEsol": 0.49, "RPBE": 0.64}, "at_this_coverage": {"r²SCAN": {"J_m2": 0.2, "percent_of_the_clean_work": 6.5}}, "agreement": "The methods agree on the sign. In r²SCAN, PBEsol and RPBE it raises the work of this parting, which isn't the easiest. They span 0.40 eV, or 45% of the largest."}, "notes_on_the_results": {"doubts": ["In r²SCAN, PBEsol and RPBE, on the faces, the cell without the guest is magnetic, and the guest can change its moments."]}}, "structure": {"about": "The lowest form at the interface, relaxed in r²SCAN, in Å, from the guest outwards. The interface is normal to z.", "cell": [[8.849, 2.189, 0.0], [-6.32, 6.568, 0.0], [0.0, 0.0, 24.694]], "atoms": "Pd 0.00 0.00 0.00; Cu -0.02 1.47 2.06; Cu -1.20 -0.83 2.09; Cu 1.27 -2.22 0.04; Cu -2.56 -0.01 0.01; Cu 1.27 0.76 -2.09; Cu -0.03 -1.49 -2.08; Cu 2.56 0.05 0.02; Cu 1.26 2.24 0.01; Cu -1.31 0.75 -2.09; Cu -1.31 2.22 0.01; Cu 1.37 -0.68 2.08; Cu -1.29 -2.25 0.04; Cu 2.49 -1.44 -2.04; Cu -2.56 1.35 2.07; Cu -2.54 -1.46 -2.04; Cu -0.04 2.92 -2.05; Cu 0.03 -2.91 2.15; Cu 2.54 1.59 2.06; C -0.06 1.49 4.03; Cu 3.75 -2.17 0.04; C -0.89 -1.45 3.98; Cu 1.22 -0.72 -4.12; Cu 1.24 -3.65 -2.04; Cu 3.79 0.75 -2.04; Cu 2.52 2.93 -2.05; Cu -1.30 -0.72 -4.12; Cu -3.76 -0.76 2.12; Cu -0.03 1.47 -4.13; Cu -3.81 0.74 -2.05; Cu -1.30 -3.66 -2.04; Cu -3.81 2.19 0.04; Cu 3.80 -0.66 2.12; Cu -1.39 3.63 2.07; Cu -2.57 2.94 -2.04; Cu 1.16 3.72 2.07; Cu 2.52 -2.94 2.17; Cu -2.59 -2.95 2.13; C 2.06 -0.69 3.98; Si -1.31 0.26 4.57; Si 1.63 1.01 4.57; Si 0.80 -1.92 4.56; C -3.00 0.74 3.96; Cu 2.51 1.47 -4.12; Cu -0.04 -2.93 -4.11; Cu -5.05 0.03 0.04; Cu 5.05 0.01 0.03; Cu -2.56 1.48 -4.12; C 2.90 2.23 3.97; C 1.21 -3.62 3.92; Si -0.49 3.19 4.57; Cu 2.49 -2.90 -4.10; Cu 3.75 -0.71 -4.10; Cu 5.02 -1.45 -2.04; Cu 1.23 3.65 -4.11; Cu -2.56 -2.92 -4.10; Cu -3.81 -0.72 -4.11; Cu -1.30 3.66 -4.11; Si -2.16 -2.65 4.58; Cu -5.09 1.48 2.16; Si 3.74 -1.19 4.58; Cu -0.05 0.02 -6.20; Si -3.43 2.44 4.56; Si -4.27 -0.46 4.57; C 5.00 0.02 3.92; C 4.14 -2.89 3.96; C -1.32 0.26 6.48; Cu 6.27 -2.19 0.02; Cu 1.21 -2.18 -6.16; Cu 2.48 0.01 -6.17; Cu -1.31 -2.18 -6.16; Cu -2.56 0.03 -6.17; Cu 1.23 2.20 -6.20; Cu -5.08 1.47 -4.11; Cu -6.33 2.19 0.04; Cu -1.30 2.21 -6.19; C 1.64 1.00 6.48; C 0.79 -1.93 6.47; Si 0.37 -0.22 7.09; C -0.48 3.19 6.48; C -2.17 -2.65 6.48; Cu 3.75 -2.17 -6.16; Si -1.74 1.97 7.09; C 3.74 -1.19 6.47; Cu -3.83 2.22 -6.16; Si -2.58 -0.95 7.10; Si 1.20 2.70 7.09; C -3.43 2.45 6.46; C -4.27 -0.47 6.47; Si -0.48 -3.14 7.09; Si 3.31 0.51 7.10; Si 2.47 -2.41 7.09; Cu 5.02 0.01 -6.15; Cu -5.09 0.02 -6.16; Si -6.39 1.74 4.55; Cu -0.07 -1.45 -8.23; Cu 1.20 0.74 -8.27; C 7.09 -2.16 3.96; Cu -1.32 0.77 -8.27; Si -4.70 1.24 7.09; Cu 2.46 -1.45 -8.21; Cu -2.58 -1.43 -8.20; Cu -0.03 2.93 -8.27; C 0.37 -0.22 8.99; Cu 3.73 0.74 -8.20; Cu 1.21 -3.63 -8.22; Cu 6.29 -2.19 -6.17; Cu -1.30 -3.64 -8.21; Cu 2.49 2.92 -8.23; Si 5.42 -1.68 7.10; Cu -3.84 0.77 -8.21; Cu -2.57 2.95 -8.23; Cu -6.35 2.19 -6.16; C -6.38 1.73 6.46; C -1.74 1.97 8.99; C -2.59 -0.95 9.00; C 1.21 2.70 8.99; C -0.48 -3.14 8.99; C 3.31 0.50 8.99; C 2.48 -2.41 8.99; Si -0.06 1.48 9.61; Cu 5.02 -1.44 -8.20; Si -0.90 -1.43 9.62; Si 2.05 -0.71 9.62; Si -3.01 0.76 9.62; C -4.70 1.24 8.99; Si 2.89 2.21 9.62; Si 1.21 -3.63 9.61; Cu -1.36 -0.66 -10.31; Cu 1.20 -0.74 -10.35; Cu -0.06 1.48 -10.49; C 5.43 -1.68 9.00; Cu 2.45 1.42 -10.31; Cu -0.04 -2.87 -10.32; Cu -2.61 1.50 -10.35; Si 5.00 0.02 9.63; Si 4.16 -2.90 9.62; Cu -2.55 -2.86 -10.22; Cu 3.76 -0.76 -10.22; Cu -3.90 -0.70 -10.22; Cu 2.50 -2.93 -10.32; Cu -1.26 3.68 -10.31; Cu 1.24 3.68 -10.35; C -0.06 1.48 11.51; Cu -5.15 1.47 -10.32; C -0.90 -1.43 11.51; C 2.05 -0.73 11.51; C -3.02 0.76 11.51; C 2.89 2.20 11.51; C 1.21 -3.63 11.51; Si 7.11 -2.17 9.62; Si -1.33 0.28 12.16; Si 1.63 0.97 12.16; Si 0.78 -1.93 12.18; C 5.00 0.02 11.52; Si -0.46 3.19 12.16; C 4.17 -2.90 11.51; Si -2.16 -2.65 12.17; Si 3.74 -1.20 12.17; Si -3.42 2.47 12.18; Si -4.28 -0.47 12.17; C 7.12 -2.16 11.51; Si -6.36 1.72 12.18"}, "run_times": ["relaxations with the learned potential PET-MAD, which propose the guest's sites, 3 runs (108 to 163 atoms): 132 to 429 s each on 16 vCPUs (AMD EPYC).", "r²SCAN relaxation, 12 runs (108 to 163 atoms): 95 to 581 s each on 8 vCPUs (AMD EPYC, AMD EPYC 9755, Intel Xeon).", "r²SCAN single point, with a search for lower electronic states, in the DFT code, 3 runs (108 to 163 atoms): 354 to 511 s each on 16 vCPUs (AMD EPYC).", "PBEsol stresses of the perfect crystal, for its lattice, in the DFT code (1 atoms): 4 s on 16 vCPUs (AMD EPYC).", "PBEsol single point, with a search for lower electronic states, in the DFT code, 2 runs (108 atoms): 428 to 549 s each on 8 vCPUs (AMD EPYC).", "RPBE stresses of the perfect crystal, for its lattice, in the DFT code (1 atoms): 5 s on 16 vCPUs (AMD EPYC).", "RPBE single point, with a search for lower electronic states, in the DFT code, 2 runs (108 atoms): 426 to 768 s each on 8 vCPUs (AMD EPYC, Intel Xeon).", "r²SCAN single point, with a search for lower electronic states, in the DFT code, 9 runs (163 to 164 atoms): 43 to 132 s each on one H100.", "PBEsol single point, with a search for lower electronic states, in the DFT code, 4 runs (163 to 164 atoms): 25 to 77 s each on one H100.", "PBEsol single point, with a search for lower electronic states, in the DFT code (163 atoms): 325 s on 16 vCPUs (AMD EPYC).", "RPBE single point, with a search for lower electronic states, in the DFT code, 4 runs (163 to 164 atoms): 29 to 93 s each on one H100.", "RPBE single point, with a search for lower electronic states, in the DFT code (163 atoms): 305 s on 16 vCPUs (AMD EPYC).", "r²SCAN relaxation (163 atoms): 351 s on 16 vCPUs (AMD EPYC).", "r²SCAN relaxation, 5 runs (163 to 164 atoms): 19 to 59 s each on one H100.", "r²SCAN single point, with a search for lower electronic states, in the DFT code (163 atoms): 907 s on 32 vCPUs (AMD EPYC).", "PBEsol single point, with a search for lower electronic states, in the DFT code (163 atoms): 61 s on one H200.", "RPBE single point, with a search for lower electronic states, in the DFT code (163 atoms): 63 s on one H200."]}